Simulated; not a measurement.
{"formula": "Na2LiPuBr6", "space_group": "R3", "property": "band gap", "method": {"name": "HSE06, without phonons or spin–orbit coupling", "program": "dft", "known_error": "We have no test on such magnets, and in our tests on four magnetic dioxides of actinides HSE06 missed the measured gap by 0.3 eV on average."}, "notes": ["The least direct gap is taken within one spin.", "Spin–orbit coupling, which is left out, splits a partly filled f shell, and may change this gap markedly.", "Coordinates of k are in the reciprocal axes of the conventional cell.", "The remaining notes are on the crystal's structure and ground state.", "A partly filled 5f shell has several states in r²SCAN, and a calculation can end in one that is up to 0.1 eV per atom above the lowest, with another gap and another ranking of the magnetic orders.", "r²SCAN puts the filled 5f levels of plutonium too high and the empty ones too low, so the real gap may be much wider than r²SCAN's, as it was by 1.5 to 2 eV in our tests of three dioxides.", "r²SCAN+rVV10 can choose the wrong magnetic order, or give one to a crystal that really has none."], "caution": "The crystal's structure or ground state is in some doubt; see the notes after the results.", "values": {"band_gap_eV": 3.4, "gap_type": "indirect", "valence_top_at": "Γ", "conduction_bottom_at": "zone-boundary point k = (0.5, 0, 0.5)", "least_direct_gap_eV": 3.48, "least_direct_gap_at": "Γ", "band_gap_with_spin_orbit_eV": null}, "structure": {"cell": {"a": 7.199, "c": 19.521}, "sites": [["Na", "3a", 0, 0, 0], ["Na", "3a", 0, 0, 0.4967], ["Li", "3a", 0, 0, 0.1978], ["Pu", "3a", 0, 0, 0.6917], ["Br", "9b", 0.0302, 0.6897, 0.2664], ["Br", "9b", 0.0398, 0.3521, 0.7706]], "relaxed_in": "r²SCAN+rVV10", "starting_structure": "a calculated one from the Alexandria database"}, "ground_state": {"method": "r²SCAN+rVV10", "program": "dft", "energy_above_hull_meV_per_atom": 32, "band_gap_eV": 1.09, "band_gap_with_spin_orbit_eV": 0.94, "magnetic_order": "ferromagnetic", "kind_of_order_is_decided_in_this_method": false}, "notes_on_the_results": {"notes": ["Both edges belong to the majority spin.", "HSE06 with spin–orbit coupling isn't set up here for magnets. The change that the coupling makes in r²SCAN+rVV10 would leave a gap of 3.25 eV, but what it does to this partly filled shell there needn't hold in HSE06.", "The remaining notes are on the crystal's structure and ground state.", "The ground state's moments on plutonium are the spins alone, without the orbital moments that spin–orbit coupling brings. The real moments on plutonium, and their order, may be quite different, or they may vanish.", "The magnetic order is undecided, since the lowest states are too close to rank with confidence.", "A distortion to a lower symmetry strains the crystal by up to 0.2% and shifts atoms by up to 0.01 Å, which is averaged out in the structure that is given."]}, "run_times": {"this_property": ["HSE06 single point with band energies, 2 runs (10 atoms, 3×3×3 k-mesh, bands at 7 k-points, spin-polarised): 6.6 min each on 16 vCPUs (Intel Xeon).", "PBEsol+U single point, 2 runs (10 atoms, 12 k-points, spin-polarised): 15 to 76 s each on 4 vCPUs (Intel Xeon).", "PBEsol+U search for the lowest filling of the orbitals (10 atoms, 12 k-points, spin-polarised, light settings): 2.3 min on 4 vCPUs (Intel Xeon).", "Together these used 3.8 vCPU-hours."]}}